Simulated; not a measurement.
{"step": "Al(CH3CH(CH2)CH3)(acac)* → Al(acac)* + CH3CH(CH2)CH3*", "abbreviations": {"CH3CH(CH2)CH3": "isobutyl, C4H9", "acac": "acetylacetonate, C5H7O2"}, "face": "NiAl(110)", "about": "Part of a network of reactions for the thermal atomic layer deposition of NiAl on itself. The slab was cut from the crystal at rev-vdW-DF2's lattice (a = 2.881 Å), and is 6.2 Å thick, with its lowest 50% of atoms held and Al and Ni outermost. In rev-vdW-DF2 it had the lowest surface energy of 8 endings of 5 low-index faces that aren't polar, each in its smallest cell, at chemical potentials midway between those of the film's equilibria with its two neighbouring solids. In rev-vdW-DF2's tests of this slab with Cl, CO and an adatom, a finer k-mesh than the energies' moved an energy of adsorption by up to 0.02 eV (1.2%), a wider cell (where the site was the same) by 0.01 eV (1.1%), and more held layers by 0.04 eV (2.9%), where the percentages are of those energies' mean size.", "method": "Plane-wave PAW DFT in our DFT code. rev-vdW-DF2 made the structures and vibrations, from starts that learned potentials proposed, and r²SCAN+rVV10, optB88-vdW and RPBE are single points on those structures. optB88-vdW is close kin to rev-vdW-DF2, so their agreement shows little, and RPBE has no dispersion, so it binds large fragments too weakly. A star marks what is adsorbed. Each fragment is alone in its cell on a clean face, where a film that grows is crowded and rough. Energies are electronic, with no zero-point energy unless they say so. The slab is Al56Ni56, with its lowest 56 atoms held, in a cell of 1.64 nm² by 25 Å, with a dipole correction. Its k-mesh is 2×2 shifted for structures and 3×3 for energies, which are extrapolated from a Gaussian smearing of 0.2 eV. Each energy had a search for lower electronic states. rev-vdW-DF2's also tested for a magnet, and the other methods have spin only where it found one. Wavenumbers are with the slab held still, so by the reduced mass the stretch of a bond to one of its atoms is too low, by up to about half where that atom is much the lighter. Reactants and products are each at their lowest found, and apart, from runs that aren't among those timed here. Atoms count as bonded within 1.22 times the sum of their covalent radii plus 0.1 Å, and hollows of different stacking aren't told apart.", "search": "The learned potential PET-MAD began 18 scans and 40 guesses with the bonds half made, and refined the lowest, which it also tried at 24 other places. Another learned potential climbed from 32 copies of the lowest tops. DFT tried 4 of the lowest paths, and a lower one may exist. Moves between sites and conformers are taken to be faster than the step. One calculator jumped between all these structures, which is the likely cause of any warning on its trajectory's energy.", "known_errors": ["Against 15 barriers of small molecules on Ru, Rh, Ir and NiAl, derived from measurements (three are those of functionals that match molecular beams, one of them RPBE), the mean absolute error was 0.41 eV (46% of the mean size) in rev-vdW-DF2, 0.50 (55%) in r²SCAN+rVV10, 0.35 (39%) in optB88-vdW and 0.16 (18%) in RPBE. On average rev-vdW-DF2 put the 7 from the gas 0.56 eV (77%) too low, the 5 splittings on the surface 0.29 eV (31%) too low and the 3 recombinations 0.28 eV (22%) too high. In rev-vdW-DF2, 29 differences between them of over 0.2 eV (0.87 on average) were 58% off, and 86% had the right sign. So rev-vdW-DF2 missed our pass mark (0.2 eV and 25%, with differences under 50% off and 85% right in sign). RPBE met it. Trends between faces are barely tested. No measured case had a halogen, a precursor or a large ligand, or was on Mo or a silicide.", "In all 26 whole reactions that were checked against tabulated enthalpies (of metal halides, carbonyls and RuO₄), all four methods put the way from the gaseous precursor to the film too far uphill, by a mean 1.6 to 1.9 eV a molecule (47% to 57% of the mean size). Their spread doesn't show this error, and how it's shared among the steps is unknown.", "A random 162 steps were searched again on PET-MAD alone, about three times as hard and from another seed. In rev-vdW-DF2 its top was over 0.1 eV lower (about 14% of a typical barrier) in 24, and that much higher in 11. Only 10 of the lower ones were converged saddles that lead to the products, and those were at most 0.5 eV lower.", "As a test of the program alone, VASP made r²SCAN+rVV10 single points on the same structures for 1099 steps of smaller fragments without spin. Its barriers differed from our DFT code's by a mean 0.004 eV (0.6% of their mean size), and by at most 0.03."], "outcome": "The top is a saddle that was converged on DFT's forces, with a negative curvature along its mode. DFT relaxations from its two sides gave the structures before and after it. Those could stop at 0.05 eV/Å, so either may be a shelf and no true minimum.", "top_above_the_reactants_eV": {"rev-vdW-DF2": 0.94, "r²SCAN+rVV10": 0.92, "optB88-vdW": 0.98, "RPBE": 0.68, "range": "0.30 eV, 34% of their mean size (0.06 eV without RPBE)"}, "reaction_energy_eV": {"rev-vdW-DF2": 0.68, "r²SCAN+rVV10": 0.54, "optB88-vdW": 0.8, "RPBE": 0.53, "range": "0.27 eV, 42% of their mean size (0.26 eV without RPBE)", "signs": "agree"}, "rates": {"about": "By transition-state theory, at kT/h over the highest in free energy of the top and the two sides, with no tunnelling, diffusion or count of equivalent paths. Where two fragments meet, a constant is per site, and is to be multiplied by both coverages. The adsorbate's atoms vibrate harmonically on a rigid slab, with imaginary modes and those under 50 cm⁻¹ raised to that, which understates the entropy of what is loosely bound.", "°C": [200, 300, 400], "forward": {"rev-vdW-DF2_zero_point_change_to_the_top_eV": 0.0, "rev-vdW-DF2_prefactor_over_the_top_at_300_°C_per_s": "5.4e+12", "log10_rate_constant_per_s": {"rev-vdW-DF2": [2.7, 4.5, 5.7], "r²SCAN+rVV10": [2.9, 4.7, 5.9], "optB88-vdW": [2.3, 4.1, 5.4], "RPBE": [5.5, 6.7, 7.7], "range": [3.2, 2.6, 2.3], "range_without_RPBE": [0.6, 0.6, 0.5]}}, "backward": {"rev-vdW-DF2_zero_point_change_to_the_top_eV": 0.01, "rev-vdW-DF2_prefactor_over_the_top_at_300_°C_per_s": "3.9e+12", "log10_rate_constant_per_s": {"rev-vdW-DF2": [9.7, 10.2, 10.6], "r²SCAN+rVV10": [8.4, 9.1, 9.7], "optB88-vdW": [10.5, 10.9, 11.2], "RPBE": [10.9, 11.2, 11.4], "range": [2.5, 2.1, 1.7], "range_without_RPBE": [2.1, 1.8, 1.5]}}}, "in_rev-vdW-DF2": {"apart": {"Al(CH3CH(CH2)CH3)(acac)*": "Al to 2 Al and 1 Ni", "Al(acac)*": "Al to 2 Al and 2 Ni", "CH3CH(CH2)CH3*": "C to 1 Al and 1 Ni"}, "along_the_path": {"before": {"eV_against_the_top_on_the_structures_mesh": -0.9, "parting_Al1–C2_Å": 1.98, "bonded": "Al to 2 Al and 1 Ni"}, "top": {"eV_against_the_top_on_the_structures_mesh": 0.0, "parting_Al1–C2_Å": 2.88, "bonded": "Al to 2 Al and 1 Ni; C to 1 Al"}, "after": {"eV_against_the_top_on_the_structures_mesh": -0.29, "parting_Al1–C2_Å": 3.64, "bonded": "Al to 2 Al and 2 Ni; C to 1 Al"}}, "at_the_top": {"bonds_to_the_slab_Å": {"Al1–Ni(s)": [2.21], "Al1–Al(s)": [3.07, 3.12], "C2–Al(s)": [2.09]}, "own_bonds_Å": {"C2–C5": 1.54, "C5–C7": 1.53, "C5–C11": 1.53, "C15–C19": 1.49, "Al1–O20": 1.82, "C19–O20": 1.3, "C19–C21": 1.4, "C21–C23": 1.4, "C23–C24": 1.49, "Al1–O28": 1.81, "C23–O28": 1.3}, "bader_charge_e": 0.37, "bader_charges_e": {"Al1": 2.05, "C2": -0.61, "C5": 0.07, "C7": 0.02, "C11": 0.01, "C15": 0.02, "C19": 0.72, "O20": -1.32, "C21": -0.04, "C23": 0.72, "C24": 0.02, "O28": -1.31}, "work_function_eV": {"clean": 4.87, "with_it": 3.49}, "d_band_centre_of_the_bonded_atoms_when_clean_eV": -1.54, "largest_move_of_a_slab_atom_Å": 0.38, "wavenumbers_cm-1": "54i 9 27 35 40 54 63 75 102 108 122 124 131 154 164 187 238 240 267 297 356 361 389 391 414 509 534 539 572 615 642 689 790 798 893 932 932 936 940 1002 1006 1009 1014 1016 1033 1138 1147 1172 1197 1284 1292 1298 1338 1339 1348 1350 1360 1370 1408 1415 1417 1427 1429 1432 1441 1449 1480 1527 2800 2835 2900 2910 2916 2947 2949 2953 2973 2990 2991 3000 3003 3058 3059 3123", "structure_Å": "Al1 0.00 0.00 1.97; C2 -2.60 1.14 2.43; H3 -2.26 2.19 2.50; H4 -1.92 0.56 3.10; C5 -4.01 1.00 3.05; H6 -4.76 1.24 2.27; C7 -4.21 1.98 4.20; H8 -5.22 1.88 4.64; H9 -3.47 1.81 5.00; H10 -4.09 3.02 3.86; C11 -4.26 -0.44 3.51; H12 -5.30 -0.58 3.84; H13 -3.59 -0.70 4.35; H14 -4.07 -1.17 2.70; C15 -0.52 -2.44 5.25; H16 -1.55 -2.74 4.99; H17 0.13 -3.27 4.92; H18 -0.43 -2.31 6.33; C19 -0.17 -1.21 4.49; O20 -0.22 -1.32 3.20; C21 0.19 -0.02 5.14; H22 0.20 0.00 6.23; C23 0.57 1.15 4.46; C24 0.97 2.39 5.18; H25 1.94 2.74 4.79; H26 0.24 3.18 4.97; H27 1.04 2.24 6.26; O28 0.59 1.24 3.16; Al(s) 2.21 -0.91 -0.03; Al(s) -2.51 0.77 0.38; Ni(s) -0.15 -0.07 -0.23"}}, "notes": ["Whatever has over nine atoms other than H is in a wider cell than the rest. Each energy is taken against its own cell's clean slab."], "run_times": ["a search for a fragment's poses with the learned potential PET-MAD (140 atoms): 1,396 s on 16 vCPUs (Intel Xeon).", "a search for a step's saddles with the learned potential PET-MAD (140 atoms): 4,189 s on 16 vCPUs (AMD EPYC).", "rev-vdW-DF2 search for a saddle and its ends in our DFT code, with the learned potential PET-MAD choosing the steps, 2 runs (140 atoms): 482 to 5,505 s each on 16 vCPUs (AMD EPYC, Intel Xeon).", "rev-vdW-DF2 relaxation of a slab in our DFT code (112 atoms): 39 s on 16 vCPUs (AMD EPYC).", "rev-vdW-DF2 single point on a slab in our DFT code, with a search for lower electronic states, 3 runs (112 to 140 atoms): 30 to 424 s each on 16 vCPUs (AMD EPYC).", "r²SCAN+rVV10 single point on a slab in our DFT code, with a search for lower electronic states, 2 runs (112 to 140 atoms): 181 to 257 s each on 16 vCPUs (AMD EPYC).", "optB88-vdW single point on a slab in our DFT code, with a search for lower electronic states, 2 runs (112 to 140 atoms): 49 to 249 s each on 16 vCPUs (AMD EPYC, Intel Xeon).", "RPBE single point on a slab in our DFT code, with a search for lower electronic states, 2 runs (112 to 140 atoms): 39 to 67 s each on 16 vCPUs (AMD EPYC).", "searches for saddles and their ends with a learned potential, and not DFT (140 atoms): 16 s on one shared H100.", "rev-vdW-DF2 force constants of an adsorbate by finite differences in our DFT code, 5 runs (140 atoms): 846 to 1,854 s each on 16 vCPUs (AMD EPYC, Intel Xeon)."]}